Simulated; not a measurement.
{"material": "amorphous Be₀.₉P₀.₁O₁.₁₅ on 4H-SiC", "family": "amorphous insulators on GaN and silicon carbide", "design": {"channel": "4H-SiC", "host": "Be", "guest": "P", "share": 0.1, "nitrogen": 0}, "what": "one periodic stack of amorphous Be₀.₉P₀.₁O₁.₁₅ and 4H-SiC(0001), with two interfaces", "formula": "Be56C120H24O83P6Si120", "method": "Quenched from the melt with the learned potential PET-MAD, and partly relaxed in r²SCAN with the channel's inner planes held. The barriers use this stack's line-up, HSE06 edges for the channel, and dielectric-dependent PBE0 edges for the vibrating glass. The channel is two mirrored halves, whose backs are capped with hydrogen and face each other across a gap.", "check_against_measurements": {"summary": "Barriers for holes were compared with 18 photoemission values from three groups, mostly of simple oxides on GaN. A change of insulator within one group's values was 0.63 eV off, against 1.03 eV for predicting no change, but among the metal oxides alone it was hardly better than predicting no change. Barriers for electrons failed the same check (1.6 eV off, no better than no change), and oxynitrides, the interface's own dipole and the other properties are unchecked.", "properties": {"barrier for holes": {"bar": "missed, with an error in a change of 0.63 eV, where 0.5 was allowed and predicting no change gives 1.03", "least_change_taken_as_resolved": "0.65 eV"}}, "failed": {"barrier for electrons": "an error in a change of 1.63 eV, against a bar of 0.50 and 1.60 for predicting no change"}}, "known_limit": "Against 12 measured cases on GaN and SiC, ten of this method's conduction edges were within about 0.8 eV, as often high as low. MgO's was about 3 eV too low, and that of an oxide of Al and Ti 1.5 eV too high. So a change in the barrier for electrons between insulators was no better than predicting none.", "caveats": ["By our own rule, a cell is partly crystallised if its cations' strongest Bragg peak is over half a perfect crystal's. Glassy ones have 0.15 to 0.4 of it, and some lie between.", "The hybrid's gaps of these glasses can miss those of real films by about 2 eV either way. Silica's is 9.9 eV against a measured 8.9 (Afanas'ev and Stesmans, 2000), and MgO's barriers on GaN are 2.3 eV for holes and 0.1 for electrons, against a measured 1.2 and 2.8 (Supardan and colleagues, 2019)."], "quench_ps": 14.4, "partly_crystallised": false, "strongest_bragg_peak_of_the_cations": 0.176, "barriers_ev": {"electrons": 2.683, "holes": 2.822}, "r2scan_gap_at_one_k_point_ev": 2.197, "largest_force_left_ev_angstrom": 0.071, "structure_from_learned_potential": {"lattice_angstrom": [[9.228, 5.328, 0.0], [-9.228, 5.328, 0.0], [0.0, 0.0, 43.646]], "sites_fractional": [["Si", 0.0092, 0.4947, 0.63], ["Si", 0.1687, 0.8362, 0.6282], ["Si", 0.0018, 0.9993, 0.6286], ["Si", 0.1697, 0.3304, 0.6261], ["Si", 0.3351, 0.6698, 0.628], ["Si", 0.3348, 0.1647, 0.6264], ["Si", 0.4963, 0.4937, 0.627], ["Si", 0.6595, 0.8324, 0.6274], ["Si", 0.4971, 0.9986, 0.6278], ["Si", 0.6701, 0.333, 0.6304], ["Si", 0.8305, 0.6751, 0.6312], ["Si", 0.8395, 0.1635, 0.6282], ["C", 0.1665, 0.6667, 0.6145], ["C", 0.3338, 0.9998, 0.6124], ["C", 0.1679, 0.1637, 0.6126], ["C", 0.3337, 0.5013, 0.6131], ["C", 0.4979, 0.8346, 0.6124], ["C", 0.504, 0.3309, 0.6132], ["C", 0.6628, 0.6647, 0.6143], ["C", 0.8325, 0.9953, 0.6137], ["C", 0.6697, 0.1663, 0.6156], ["C", 0.8379, 0.5036, 0.6182], ["C", 0.9998, 0.8325, 0.6144], ["C", 0.0015, 0.3301, 0.6125], ["Si", 0.1662, 0.6665, 0.5707], ["Si", 0.3333, 0.9998, 0.5698], ["Si", 0.1664, 0.1656, 0.5698], ["Si", 0.3334, 0.5006, 0.57], ["Si", 0.4994, 0.8335, 0.5698], ["Si", 0.5013, 0.3327, 0.5701], ["Si", 0.6662, 0.6664, 0.5706], ["Si", 0.8333, 0.9992, 0.5704], ["Si", 0.6672, 0.1669, 0.571], ["Si", 0.8343, 0.501, 0.5719], ["Si", 0.9996, 0.8329, 0.5708], ["Si", 0.0001, 0.3329, 0.57], ["C", 0.1667, 0.5, 0.5559], ["C", 0.3333, 0.8333, 0.5559], ["C", 0.1667, 1.0, 0.5559], ["C", 0.3333, 0.3333, 0.5559], ["C", 0.5, 0.6667, 0.5559], ["C", 0.5, 0.1667, 0.5559], ["C", 0.6667, 0.5, 0.5559], ["C", 0.8333, 0.8333, 0.5559], ["C", 0.6667, 1.0, 0.5559], ["C", 0.8333, 0.3333, 0.5559], ["C", 0.0, 0.6667, 0.5559], ["C", 0.0, 0.1667, 0.5559], ["Si", 0.1667, 0.5, 0.5125], ["Si", 0.3333, 0.8333, 0.5125], ["Si", 0.1667, 1.0, 0.5125], ["Si", 0.3333, 0.3333, 0.5125], ["Si", 0.5, 0.6667, 0.5125], ["Si", 0.5, 0.1667, 0.5125], ["Si", 0.6667, 0.5, 0.5125], ["Si", 0.8333, 0.8333, 0.5125], ["Si", 0.6667, 1.0, 0.5125], ["Si", 0.8333, 0.3333, 0.5125], ["Si", 0.0, 0.6667, 0.5125], ["Si", 0.0, 0.1667, 0.5125], ["C", 0.1667, 0.6667, 0.498], ["C", 0.3333, 0.0, 0.498], ["C", 0.1667, 0.1667, 0.498], ["C", 0.3333, 0.5, 0.498], ["C", 0.5, 0.8333, 0.498], ["C", 0.5, 0.3333, 0.498], ["C", 0.6667, 0.6667, 0.498], ["C", 0.8333, 0.0, 0.498], ["C", 0.6667, 0.1667, 0.498], ["C", 0.8333, 0.5, 0.498], ["C", 0.0, 0.8333, 0.498], ["C", 0.0, 0.3333, 0.498], ["Si", 0.1667, 0.6667, 0.4548], ["Si", 0.3333, 0.0, 0.4548], ["Si", 0.1667, 0.1667, 0.4548], ["Si", 0.3333, 0.5, 0.4548], ["Si", 0.5, 0.8333, 0.4548], ["Si", 0.5, 0.3333, 0.4548], ["Si", 0.6667, 0.6667, 0.4548], ["Si", 0.8333, 0.0, 0.4548], ["Si", 0.6667, 0.1667, 0.4548], ["Si", 0.8333, 0.5, 0.4548], ["Si", 0.0, 0.8333, 0.4548], ["Si", 0.0, 0.3333, 0.4548], ["C", 1.0, 0.5, 0.4405], ["C", 0.1667, 0.8333, 0.4405], ["C", 0.0, 0.0, 0.4405], ["C", 0.1667, 0.3333, 0.4405], ["C", 0.3333, 0.6667, 0.4405], ["C", 0.3333, 0.1667, 0.4405], ["C", 0.5, 0.5, 0.4405], ["C", 0.6667, 0.8333, 0.4405], ["C", 0.5, 1.0, 0.4405], ["C", 0.6667, 0.3333, 0.4405], ["C", 0.8333, 0.6667, 0.4405], ["C", 0.8333, 0.1667, 0.4405], ["Si", 1.0, 0.5, 0.3971], ["Si", 0.1667, 0.8333, 0.3971], ["Si", 0.0, 0.0, 0.3971], ["Si", 0.1667, 0.3333, 0.3971], ["Si", 0.3333, 0.6667, 0.3971], ["Si", 0.3333, 0.1667, 0.3971], ["Si", 0.5, 0.5, 0.3971], ["Si", 0.6667, 0.8333, 0.3971], ["Si", 0.5, 1.0, 0.3971], ["Si", 0.6667, 0.3333, 0.3971], ["Si", 0.8333, 0.6667, 0.3971], ["Si", 0.8333, 0.1667, 0.3971], ["C", 0.1667, 0.6667, 0.3827], ["C", 0.3333, 0.0, 0.3827], ["C", 0.1667, 0.1667, 0.3827], ["C", 0.3333, 0.5, 0.3827], ["C", 0.5, 0.8333, 0.3827], ["C", 0.5, 0.3333, 0.3827], ["C", 0.6667, 0.6667, 0.3827], ["C", 0.8333, 0.0, 0.3827], ["C", 0.6667, 0.1667, 0.3827], ["C", 0.8333, 0.5, 0.3827], ["C", 0.0, 0.8333, 0.3827], ["C", 0.0, 0.3333, 0.3827], ["H", 0.1667, 0.6667, 0.3582], ["H", 0.3333, 0.0, 0.3582], ["H", 0.1667, 0.1667, 0.3582], ["H", 0.3333, 0.5, 0.3582], ["H", 0.5, 0.8333, 0.3582], ["H", 0.5, 0.3333, 0.3582], ["H", 0.6667, 0.6667, 0.3582], ["H", 0.8333, 0.0, 0.3582], ["H", 0.6667, 0.1667, 0.3582], ["H", 0.8333, 0.5, 0.3582], ["H", 0.0, 0.8333, 0.3582], ["H", 0.0, 0.3333, 0.3582], ["Si", 0.9889, 0.5034, 0.9967], ["Si", 0.1648, 0.8403, 0.0016], ["Si", 0.9975, 0.0047, 0.0032], ["Si", 0.1612, 0.3323, 0.0007], ["Si", 0.3348, 0.6708, 0.9987], ["Si", 0.3387, 0.1683, 1.0], ["Si", 0.4971, 0.5024, 0.0001], ["Si", 0.6609, 0.8405, 0.9993], ["Si", 0.492, 0.9968, 0.001], ["Si", 0.6661, 0.3444, 0.9996], ["Si", 0.8352, 0.6732, 0.0017], ["Si", 0.8328, 0.1693, 0.0017], ["C", 0.1636, 0.6684, 0.0117], ["C", 0.3316, 0.0026, 0.016], ["C", 0.1693, 0.1696, 0.0143], ["C", 0.3285, 0.5007, 0.0135], ["C", 0.4956, 0.8345, 0.0158], ["C", 0.4984, 0.3369, 0.0148], ["C", 0.6649, 0.6718, 0.0132], ["C", 0.8302, 0.0024, 0.0157], ["C", 0.6635, 0.1702, 0.0119], ["C", 0.8303, 0.5043, 0.0156], ["C", 0.9989, 0.8391, 0.0159], ["C", 0.9978, 0.339, 0.0139], ["Si", 0.1661, 0.6664, 0.0566], ["Si", 0.3331, 0.0003, 0.0584], ["Si", 0.1679, 0.1675, 0.058], ["Si", 0.3323, 0.5002, 0.0574], ["Si", 0.499, 0.8332, 0.0581], ["Si", 0.4999, 0.3341, 0.0578], ["Si", 0.6662, 0.6675, 0.0572], ["Si", 0.8322, 0.9999, 0.0584], ["Si", 0.6661, 0.1675, 0.0571], ["Si", 0.8328, 0.5003, 0.058], ["Si", 0.9998, 0.8342, 0.0587], ["Si", 0.9999, 0.3352, 0.0575], ["C", 0.1667, 0.5, 0.072], ["C", 0.3333, 0.8333, 0.072], ["C", 0.1667, 1.0, 0.072], ["C", 0.3333, 0.3333, 0.072], ["C", 0.5, 0.6667, 0.072], ["C", 0.5, 0.1667, 0.072], ["C", 0.6667, 0.5, 0.072], ["C", 0.8333, 0.8333, 0.072], ["C", 0.6667, 1.0, 0.072], ["C", 0.8333, 0.3333, 0.072], ["C", 0.0, 0.6667, 0.072], ["C", 0.0, 0.1667, 0.072], ["Si", 0.1667, 0.5, 0.1154], ["Si", 0.3333, 0.8333, 0.1154], ["Si", 0.1667, 1.0, 0.1154], ["Si", 0.3333, 0.3333, 0.1154], ["Si", 0.5, 0.6667, 0.1154], ["Si", 0.5, 0.1667, 0.1154], ["Si", 0.6667, 0.5, 0.1154], ["Si", 0.8333, 0.8333, 0.1154], ["Si", 0.6667, 1.0, 0.1154], ["Si", 0.8333, 0.3333, 0.1154], ["Si", 0.0, 0.6667, 0.1154], ["Si", 0.0, 0.1667, 0.1154], ["C", 0.1667, 0.6667, 0.1298], ["C", 0.3333, 0.0, 0.1298], ["C", 0.1667, 0.1667, 0.1298], ["C", 0.3333, 0.5, 0.1298], ["C", 0.5, 0.8333, 0.1298], ["C", 0.5, 0.3333, 0.1298], ["C", 0.6667, 0.6667, 0.1298], ["C", 0.8333, 0.0, 0.1298], ["C", 0.6667, 0.1667, 0.1298], ["C", 0.8333, 0.5, 0.1298], ["C", 0.0, 0.8333, 0.1298], ["C", 0.0, 0.3333, 0.1298], ["Si", 0.1667, 0.6667, 0.1731], ["Si", 0.3333, 0.0, 0.1731], ["Si", 0.1667, 0.1667, 0.1731], ["Si", 0.3333, 0.5, 0.1731], ["Si", 0.5, 0.8333, 0.1731], ["Si", 0.5, 0.3333, 0.1731], ["Si", 0.6667, 0.6667, 0.1731], ["Si", 0.8333, 0.0, 0.1731], ["Si", 0.6667, 0.1667, 0.1731], ["Si", 0.8333, 0.5, 0.1731], ["Si", 0.0, 0.8333, 0.1731], ["Si", 0.0, 0.3333, 0.1731], ["C", 1.0, 0.5, 0.1874], ["C", 0.1667, 0.8333, 0.1874], ["C", 0.0, 0.0, 0.1874], ["C", 0.1667, 0.3333, 0.1874], ["C", 0.3333, 0.6667, 0.1874], ["C", 0.3333, 0.1667, 0.1874], ["C", 0.5, 0.5, 0.1874], ["C", 0.6667, 0.8333, 0.1874], ["C", 0.5, 1.0, 0.1874], ["C", 0.6667, 0.3333, 0.1874], ["C", 0.8333, 0.6667, 0.1874], ["C", 0.8333, 0.1667, 0.1874], ["Si", 1.0, 0.5, 0.2308], ["Si", 0.1667, 0.8333, 0.2308], ["Si", 0.0, 0.0, 0.2308], ["Si", 0.1667, 0.3333, 0.2308], ["Si", 0.3333, 0.6667, 0.2308], ["Si", 0.3333, 0.1667, 0.2308], ["Si", 0.5, 0.5, 0.2308], ["Si", 0.6667, 0.8333, 0.2308], ["Si", 0.5, 1.0, 0.2308], ["Si", 0.6667, 0.3333, 0.2308], ["Si", 0.8333, 0.6667, 0.2308], ["Si", 0.8333, 0.1667, 0.2308], ["C", 0.1667, 0.6667, 0.2452], ["C", 0.3333, 0.0, 0.2452], ["C", 0.1667, 0.1667, 0.2452], ["C", 0.3333, 0.5, 0.2452], ["C", 0.5, 0.8333, 0.2452], ["C", 0.5, 0.3333, 0.2452], ["C", 0.6667, 0.6667, 0.2452], ["C", 0.8333, 0.0, 0.2452], ["C", 0.6667, 0.1667, 0.2452], ["C", 0.8333, 0.5, 0.2452], ["C", 0.0, 0.8333, 0.2452], ["C", 0.0, 0.3333, 0.2452], ["H", 0.1667, 0.6667, 0.2697], ["H", 0.3333, 0.0, 0.2697], ["H", 0.1667, 0.1667, 0.2697], ["H", 0.3333, 0.5, 0.2697], ["H", 0.5, 0.8333, 0.2697], ["H", 0.5, 0.3333, 0.2697], ["H", 0.6667, 0.6667, 0.2697], ["H", 0.8333, 0.0, 0.2697], ["H", 0.6667, 0.1667, 0.2697], ["H", 0.8333, 0.5, 0.2697], ["H", 0.0, 0.8333, 0.2697], ["H", 0.0, 0.3333, 0.2697], ["Be", 0.1191, 0.1127, 0.8765], ["O", 0.3829, 0.2521, 0.8574], ["O", 0.1302, 0.2958, 0.9621], ["O", 0.5724, 0.3676, 0.8102], ["Be", 0.3769, 0.5584, 0.8434], ["Be", 0.7357, 0.7417, 0.7808], ["O", 0.2181, 0.1297, 0.9041], ["O", 0.9638, 0.3709, 0.8687], ["Be", 0.2727, 0.3264, 0.8347], ["O", 0.0041, 0.8416, 0.9149], ["Be", 0.3232, 0.9812, 0.949], ["O", 0.5167, 0.6341, 0.9147], ["Be", 0.6726, 0.6779, 0.8461], ["O", 0.0233, 0.1598, 0.8602], ["O", 0.6561, 0.7918, 0.7576], ["O", 0.1105, 0.9677, 0.8632], ["P", 0.8005, 0.2726, 0.8715], ["O", 0.8578, 0.1265, 0.8088], ["O", 0.8154, 0.7122, 0.6676], ["O", 0.2406, 0.4215, 0.8585], ["Be", 0.0407, 0.1838, 0.7408], ["Be", 0.5112, 0.8653, 0.9477], ["Be", 0.4806, 0.8128, 0.8393], ["Be", 0.7048, 0.4725, 0.8871], ["Be", 0.3389, 0.0185, 0.6776], ["P", 0.9897, 0.1574, 0.9503], ["P", 0.9951, 0.865, 0.8397], ["O", 0.9635, 0.956, 0.8164], ["O", 0.1634, 0.8694, 0.9644], ["O", 0.3055, 0.6451, 0.7634], ["O", 0.1783, 0.3161, 0.6634], ["O", 0.2901, 0.9213, 0.913], ["O", 0.8733, 0.167, 0.6648], ["O", 0.3767, 0.2181, 0.7643], ["O", 0.6306, 0.8324, 0.6646], ["Be", 0.1916, 0.5828, 0.6853], ["O", 0.3759, 0.0666, 0.8138], ["O", 0.6429, 0.2137, 0.7857], ["Be", 0.4043, 0.1199, 0.8477], ["O", 0.4946, 0.8625, 0.7164], ["Be", 0.5049, 0.3912, 0.8411], ["O", 0.8395, 0.4983, 0.8095], ["O", 0.3403, 0.6876, 0.6656], ["O", 0.445, 0.0118, 0.7597], ["O", 0.105, 0.5533, 0.8033], ["P", 0.4103, 0.9248, 0.8902], ["Be", 0.6316, 0.1411, 0.754], ["O", 0.749, 0.5875, 0.9139], ["O", 0.4679, 0.0753, 0.8756], ["Be", 0.0013, 0.1305, 0.8233], ["Be", 0.4566, 0.3565, 0.7405], ["Be", 0.8452, 0.7753, 0.9014], ["O", 0.8828, 0.8009, 0.7653], ["O", 0.827, 0.8993, 0.7069], ["O", 0.1597, 0.6823, 0.7103], ["O", 0.365, 0.6654, 0.8193], ["O", 0.0476, 0.4717, 0.6658], ["Be", 0.6966, 0.763, 0.6877], ["O", 0.6514, 0.5141, 0.8569], ["P", 0.7032, 0.3579, 0.7042], ["Be", 0.6123, 0.899, 0.7413], ["O", 0.6719, 0.3271, 0.6687], ["Be", 0.5159, 0.4853, 0.697], ["O", 0.8582, 0.1645, 0.964], ["O", 0.5533, 0.7203, 0.8572], ["O", 0.306, 0.9818, 0.714], ["Be", 0.5951, 0.771, 0.8934], ["O", 0.0665, 0.7975, 0.8215], ["Be", 0.2094, 0.9108, 0.8014], ["Be", 0.0104, 0.8002, 0.9473], ["Be", 0.4187, 0.9427, 0.7276], ["O", 0.2149, 0.4967, 0.7123], ["O", 0.485, 0.4967, 0.9628], ["Be", 0.9144, 0.0617, 0.6876], ["O", 0.4574, 0.9686, 0.9638], ["O", 0.152, 0.9492, 0.7698], ["O", 0.3598, 0.8134, 0.865], ["Be", 0.8152, 0.5235, 0.9477], ["Be", 0.4469, 0.6061, 0.9457], ["O", 0.7247, 0.2409, 0.8391], ["Be", 0.3185, 0.304, 0.6768], ["Be", 0.9772, 0.5713, 0.7903], ["O", 0.8561, 0.7657, 0.8576], ["O", 0.999, 0.9958, 0.6663], ["O", 0.7664, 0.8719, 0.8989], ["O", 0.4722, 0.9832, 0.6653], ["Be", 0.369, 0.2495, 0.8936], ["O", 0.5818, 0.6414, 0.7081], ["O", 0.9452, 0.0447, 0.7601], ["O", 0.8665, 0.6846, 0.9647], ["Be", 0.5282, 0.4987, 0.7959], ["Be", 0.0795, 0.3298, 0.864], ["Be", 0.5011, 0.3102, 0.9467], ["O", 0.6805, 0.6467, 0.8091], ["O", 0.5051, 0.5007, 0.7613], ["Be", 0.4467, 0.9709, 0.7975], ["Be", 0.578, 0.5316, 0.919], ["Be", 0.0051, 0.9555, 0.7796], ["O", 0.1776, 0.3006, 0.7553], ["O", 0.1713, 0.2147, 0.8106], ["Be", 0.1624, 0.828, 0.7009], ["O", 0.9736, 0.143, 0.9168], ["P", 0.2585, 0.6631, 0.7952], ["Be", 0.7238, 0.5281, 0.8211], ["Be", 0.8325, 0.081, 0.7757], ["O", 0.9936, 0.0239, 0.9648], ["O", 0.0042, 0.6413, 0.7585], ["O", 0.7087, 0.0491, 0.7544], ["O", 0.5597, 0.954, 0.8185], ["Be", 0.0301, 0.3022, 0.6801], ["O", 0.2878, 0.8204, 0.7971], ["Be", 0.9888, 0.6172, 0.7226], ["O", 0.7598, 0.1235, 0.8843], ["O", 0.8581, 0.476, 0.7089], ["O", 0.7417, 0.3518, 0.8905], ["Be", 0.7043, 0.1022, 0.8184], ["O", 0.3353, 0.1626, 0.6645], ["O", 0.9486, 0.4989, 0.9609], ["O", 0.3572, 0.3526, 0.7117], ["O", 0.4701, 0.4547, 0.6631], ["O", 0.5113, 0.893, 0.911], ["O", 0.0086, 0.1994, 0.7086], ["O", 0.6436, 0.8602, 0.9633], ["Be", 0.2261, 0.6152, 0.7327], ["Be", 0.7219, 0.3355, 0.8092], ["O", 0.3678, 0.68, 0.9614], ["Be", 0.2434, 0.246, 0.7787], ["O", 0.1879, 0.8668, 0.6652], ["Be", 0.5614, 0.638, 0.7418], ["Be", 0.8331, 0.8901, 0.7422], ["Be", 0.1551, 0.957, 0.9014], ["Be", 0.4859, 0.839, 0.68], ["Be", 0.2421, 0.3835, 0.7254], ["Be", 0.9347, 0.8476, 0.6889], ["Be", 0.8371, 0.0393, 0.8946], ["Be", 0.0149, 0.7896, 0.7515], ["O", 0.5983, 0.4085, 0.7158], ["O", 0.6609, 0.2182, 0.7209], ["O", 0.0118, 0.7978, 0.7142], ["O", 0.4207, 0.4609, 0.8233], ["O", 0.495, 0.3595, 0.9138], ["O", 0.3711, 0.1621, 0.9626], ["Be", 0.4873, 0.2135, 0.7913], ["O", 0.6615, 0.3765, 0.9622], ["Be", 0.3104, 0.0474, 0.7507]]}, "structure_after_r2scan": {"lattice_angstrom": [[9.228, 5.328, 0.0], [-9.228, 5.328, 0.0], [0.0, 0.0, 43.646]], "sites_fractional": [["Si", 0.0106, 0.4941, 0.6296], ["Si", 0.1695, 0.8352, 0.6277], ["Si", 0.0028, 0.9984, 0.628], ["Si", 0.171, 0.3299, 0.6258], ["Si", 0.3363, 0.6689, 0.6275], ["Si", 0.3359, 0.164, 0.6259], ["Si", 0.4978, 0.4931, 0.6264], ["Si", 0.6612, 0.8319, 0.6269], ["Si", 0.4986, 0.9981, 0.6273], ["Si", 0.6713, 0.3326, 0.6298], ["Si", 0.8315, 0.6737, 0.6305], ["Si", 0.8403, 0.1628, 0.6277], ["C", 0.1677, 0.6662, 0.6142], ["C", 0.3348, 0.999, 0.6121], ["C", 0.1688, 0.1633, 0.6123], ["C", 0.3348, 0.5006, 0.6129], ["C", 0.4993, 0.834, 0.6122], ["C", 0.5053, 0.3303, 0.6128], ["C", 0.6638, 0.6641, 0.6139], ["C", 0.8335, 0.9948, 0.6133], ["C", 0.6707, 0.166, 0.6153], ["C", 0.8392, 0.5029, 0.6179], ["C", 0.0009, 0.8316, 0.614], ["C", 0.0025, 0.3295, 0.6123], ["Si", 0.1663, 0.6664, 0.5706], ["Si", 0.3335, 0.9998, 0.5697], ["Si", 0.1665, 0.1655, 0.5697], ["Si", 0.3335, 0.5006, 0.57], ["Si", 0.4996, 0.8334, 0.5697], ["Si", 0.5014, 0.3325, 0.57], ["Si", 0.6662, 0.6661, 0.5705], ["Si", 0.8334, 0.999, 0.5703], ["Si", 0.6673, 0.1666, 0.571], ["Si", 0.8347, 0.501, 0.5718], ["Si", 0.9998, 0.8327, 0.5706], ["Si", 0.0003, 0.3327, 0.5699], ["C", 0.1667, 0.5, 0.5559], ["C", 0.3333, 0.8333, 0.5559], ["C", 0.1667, 1.0, 0.5559], ["C", 0.3333, 0.3333, 0.5559], ["C", 0.5, 0.6667, 0.5559], ["C", 0.5, 0.1667, 0.5559], ["C", 0.6667, 0.5, 0.5559], ["C", 0.8333, 0.8333, 0.5559], ["C", 0.6667, 1.0, 0.5559], ["C", 0.8333, 0.3333, 0.5559], ["C", 0.0, 0.6667, 0.5559], ["C", 0.0, 0.1667, 0.5559], ["Si", 0.1667, 0.5, 0.5125], ["Si", 0.3333, 0.8333, 0.5125], ["Si", 0.1667, 1.0, 0.5125], ["Si", 0.3333, 0.3333, 0.5125], ["Si", 0.5, 0.6667, 0.5125], ["Si", 0.5, 0.1667, 0.5125], ["Si", 0.6667, 0.5, 0.5125], ["Si", 0.8333, 0.8333, 0.5125], ["Si", 0.6667, 1.0, 0.5125], ["Si", 0.8333, 0.3333, 0.5125], ["Si", 0.0, 0.6667, 0.5125], ["Si", 0.0, 0.1667, 0.5125], ["C", 0.1667, 0.6667, 0.498], ["C", 0.3333, 0.0, 0.498], ["C", 0.1667, 0.1667, 0.498], ["C", 0.3333, 0.5, 0.498], ["C", 0.5, 0.8333, 0.498], ["C", 0.5, 0.3333, 0.498], ["C", 0.6667, 0.6667, 0.498], ["C", 0.8333, 0.0, 0.498], ["C", 0.6667, 0.1667, 0.498], ["C", 0.8333, 0.5, 0.498], ["C", 0.0, 0.8333, 0.498], ["C", 0.0, 0.3333, 0.498], ["Si", 0.1667, 0.6667, 0.4548], ["Si", 0.3333, 0.0, 0.4548], ["Si", 0.1667, 0.1667, 0.4548], ["Si", 0.3333, 0.5, 0.4548], ["Si", 0.5, 0.8333, 0.4548], ["Si", 0.5, 0.3333, 0.4548], ["Si", 0.6667, 0.6667, 0.4548], ["Si", 0.8333, 0.0, 0.4548], ["Si", 0.6667, 0.1667, 0.4548], ["Si", 0.8333, 0.5, 0.4548], ["Si", 0.0, 0.8333, 0.4548], ["Si", 0.0, 0.3333, 0.4548], ["C", 1.0, 0.5, 0.4405], ["C", 0.1667, 0.8333, 0.4405], ["C", 0.0, 0.0, 0.4405], ["C", 0.1667, 0.3333, 0.4405], ["C", 0.3333, 0.6667, 0.4405], ["C", 0.3333, 0.1667, 0.4405], ["C", 0.5, 0.5, 0.4405], ["C", 0.6667, 0.8333, 0.4405], ["C", 0.5, 1.0, 0.4405], ["C", 0.6667, 0.3333, 0.4405], ["C", 0.8333, 0.6667, 0.4405], ["C", 0.8333, 0.1667, 0.4405], ["Si", 1.0, 0.5, 0.3971], ["Si", 0.1667, 0.8333, 0.3971], ["Si", 0.0, 0.0, 0.3971], ["Si", 0.1667, 0.3333, 0.3971], ["Si", 0.3333, 0.6667, 0.3971], ["Si", 0.3333, 0.1667, 0.3971], ["Si", 0.5, 0.5, 0.3971], ["Si", 0.6667, 0.8333, 0.3971], ["Si", 0.5, 1.0, 0.3971], ["Si", 0.6667, 0.3333, 0.3971], ["Si", 0.8333, 0.6667, 0.3971], ["Si", 0.8333, 0.1667, 0.3971], ["C", 0.1667, 0.6667, 0.3827], ["C", 0.3333, 0.0, 0.3827], ["C", 0.1667, 0.1667, 0.3827], ["C", 0.3333, 0.5, 0.3827], ["C", 0.5, 0.8333, 0.3827], ["C", 0.5, 0.3333, 0.3827], ["C", 0.6667, 0.6667, 0.3827], ["C", 0.8333, 0.0, 0.3827], ["C", 0.6667, 0.1667, 0.3827], ["C", 0.8333, 0.5, 0.3827], ["C", 0.0, 0.8333, 0.3827], ["C", 0.0, 0.3333, 0.3827], ["H", 0.1667, 0.6667, 0.3582], ["H", 0.3333, 0.0, 0.3582], ["H", 0.1667, 0.1667, 0.3582], ["H", 0.3333, 0.5, 0.3582], ["H", 0.5, 0.8333, 0.3582], ["H", 0.5, 0.3333, 0.3582], ["H", 0.6667, 0.6667, 0.3582], ["H", 0.8333, 0.0, 0.3582], ["H", 0.6667, 0.1667, 0.3582], ["H", 0.8333, 0.5, 0.3582], ["H", 0.0, 0.8333, 0.3582], ["H", 0.0, 0.3333, 0.3582], ["Si", 0.9917, 0.4989, 0.998], ["Si", 0.1655, 0.8383, 0.0009], ["Si", 0.998, 0.0037, 0.0027], ["Si", 0.1619, 0.3306, 0.0008], ["Si", 0.3364, 0.6686, 0.9986], ["Si", 0.3386, 0.1668, 0.9997], ["Si", 0.4953, 0.4976, 0.0006], ["Si", 0.6621, 0.8394, 0.9989], ["Si", 0.4924, 0.9951, 0.0005], ["Si", 0.6655, 0.3416, 0.9998], ["Si", 0.8359, 0.6701, 0.0009], ["Si", 0.8328, 0.1675, 0.0015], ["C", 0.1651, 0.6671, 0.0116], ["C", 0.3317, 0.0007, 0.0156], ["C", 0.1696, 0.1681, 0.0143], ["C", 0.3286, 0.4989, 0.0138], ["C", 0.4967, 0.8334, 0.0156], ["C", 0.4985, 0.3344, 0.0152], ["C", 0.6652, 0.6692, 0.0124], ["C", 0.8306, 0.0008, 0.0156], ["C", 0.6637, 0.1683, 0.0118], ["C", 0.8316, 0.5023, 0.0156], ["C", 0.9988, 0.8373, 0.0151], ["C", 0.9985, 0.3359, 0.0144], ["Si", 0.1667, 0.6665, 0.0566], ["Si", 0.333, 0.9999, 0.0582], ["Si", 0.168, 0.1671, 0.0578], ["Si", 0.3319, 0.4997, 0.0575], ["Si", 0.4991, 0.8331, 0.0579], ["Si", 0.4998, 0.3334, 0.058], ["Si", 0.6664, 0.6671, 0.0569], ["Si", 0.8322, 0.9995, 0.0582], ["Si", 0.6661, 0.1669, 0.057], ["Si", 0.8328, 0.5001, 0.058], ["Si", 0.9997, 0.834, 0.0582], ["Si", 1.0, 0.3344, 0.0577], ["C", 0.1667, 0.5, 0.072], ["C", 0.3333, 0.8333, 0.072], ["C", 0.1667, 1.0, 0.072], ["C", 0.3333, 0.3333, 0.072], ["C", 0.5, 0.6667, 0.072], ["C", 0.5, 0.1667, 0.072], ["C", 0.6667, 0.5, 0.072], ["C", 0.8333, 0.8333, 0.072], ["C", 0.6667, 1.0, 0.072], ["C", 0.8333, 0.3333, 0.072], ["C", 0.0, 0.6667, 0.072], ["C", 0.0, 0.1667, 0.072], ["Si", 0.1667, 0.5, 0.1154], ["Si", 0.3333, 0.8333, 0.1154], ["Si", 0.1667, 1.0, 0.1154], ["Si", 0.3333, 0.3333, 0.1154], ["Si", 0.5, 0.6667, 0.1154], ["Si", 0.5, 0.1667, 0.1154], ["Si", 0.6667, 0.5, 0.1154], ["Si", 0.8333, 0.8333, 0.1154], ["Si", 0.6667, 1.0, 0.1154], ["Si", 0.8333, 0.3333, 0.1154], ["Si", 0.0, 0.6667, 0.1154], ["Si", 0.0, 0.1667, 0.1154], ["C", 0.1667, 0.6667, 0.1298], ["C", 0.3333, 0.0, 0.1298], ["C", 0.1667, 0.1667, 0.1298], ["C", 0.3333, 0.5, 0.1298], ["C", 0.5, 0.8333, 0.1298], ["C", 0.5, 0.3333, 0.1298], ["C", 0.6667, 0.6667, 0.1298], ["C", 0.8333, 0.0, 0.1298], ["C", 0.6667, 0.1667, 0.1298], ["C", 0.8333, 0.5, 0.1298], ["C", 0.0, 0.8333, 0.1298], ["C", 0.0, 0.3333, 0.1298], ["Si", 0.1667, 0.6667, 0.1731], ["Si", 0.3333, 0.0, 0.1731], ["Si", 0.1667, 0.1667, 0.1731], ["Si", 0.3333, 0.5, 0.1731], ["Si", 0.5, 0.8333, 0.1731], ["Si", 0.5, 0.3333, 0.1731], ["Si", 0.6667, 0.6667, 0.1731], ["Si", 0.8333, 0.0, 0.1731], ["Si", 0.6667, 0.1667, 0.1731], ["Si", 0.8333, 0.5, 0.1731], ["Si", 0.0, 0.8333, 0.1731], ["Si", 0.0, 0.3333, 0.1731], ["C", 1.0, 0.5, 0.1874], ["C", 0.1667, 0.8333, 0.1874], ["C", 0.0, 0.0, 0.1874], ["C", 0.1667, 0.3333, 0.1874], ["C", 0.3333, 0.6667, 0.1874], ["C", 0.3333, 0.1667, 0.1874], ["C", 0.5, 0.5, 0.1874], ["C", 0.6667, 0.8333, 0.1874], ["C", 0.5, 1.0, 0.1874], ["C", 0.6667, 0.3333, 0.1874], ["C", 0.8333, 0.6667, 0.1874], ["C", 0.8333, 0.1667, 0.1874], ["Si", 1.0, 0.5, 0.2308], ["Si", 0.1667, 0.8333, 0.2308], ["Si", 0.0, 0.0, 0.2308], ["Si", 0.1667, 0.3333, 0.2308], ["Si", 0.3333, 0.6667, 0.2308], ["Si", 0.3333, 0.1667, 0.2308], ["Si", 0.5, 0.5, 0.2308], ["Si", 0.6667, 0.8333, 0.2308], ["Si", 0.5, 1.0, 0.2308], ["Si", 0.6667, 0.3333, 0.2308], ["Si", 0.8333, 0.6667, 0.2308], ["Si", 0.8333, 0.1667, 0.2308], ["C", 0.1667, 0.6667, 0.2452], ["C", 0.3333, 0.0, 0.2452], ["C", 0.1667, 0.1667, 0.2452], ["C", 0.3333, 0.5, 0.2452], ["C", 0.5, 0.8333, 0.2452], ["C", 0.5, 0.3333, 0.2452], ["C", 0.6667, 0.6667, 0.2452], ["C", 0.8333, 0.0, 0.2452], ["C", 0.6667, 0.1667, 0.2452], ["C", 0.8333, 0.5, 0.2452], ["C", 0.0, 0.8333, 0.2452], ["C", 0.0, 0.3333, 0.2452], ["H", 0.1667, 0.6667, 0.2697], ["H", 0.3333, 0.0, 0.2697], ["H", 0.1667, 0.1667, 0.2697], ["H", 0.3333, 0.5, 0.2697], ["H", 0.5, 0.8333, 0.2697], ["H", 0.5, 0.3333, 0.2697], ["H", 0.6667, 0.6667, 0.2697], ["H", 0.8333, 0.0, 0.2697], ["H", 0.6667, 0.1667, 0.2697], ["H", 0.8333, 0.5, 0.2697], ["H", 0.0, 0.8333, 0.2697], ["H", 0.0, 0.3333, 0.2697], ["Be", 0.1287, 0.1154, 0.8757], ["O", 0.3963, 0.2526, 0.8573], ["O", 0.1312, 0.2971, 0.9621], ["O", 0.5763, 0.3704, 0.8087], ["Be", 0.3893, 0.565, 0.8436], ["Be", 0.7421, 0.7416, 0.7796], ["O", 0.2254, 0.1318, 0.9034], ["O", 0.972, 0.3743, 0.8669], ["Be", 0.2757, 0.3376, 0.8328], ["O", 0.0072, 0.8451, 0.9144], ["Be", 0.3266, 0.9832, 0.9486], ["O", 0.5158, 0.6329, 0.9147], ["Be", 0.6803, 0.6795, 0.845], ["O", 0.0367, 0.166, 0.8594], ["O", 0.6616, 0.7913, 0.7567], ["O", 0.1181, 0.969, 0.8626], ["P", 0.809, 0.2786, 0.8702], ["O", 0.8646, 0.1243, 0.809], ["O", 0.8178, 0.7113, 0.667], ["O", 0.2491, 0.429, 0.858], ["Be", 0.0435, 0.1843, 0.7402], ["Be", 0.5127, 0.8614, 0.9475], ["Be", 0.4846, 0.8134, 0.8389], ["Be", 0.7276, 0.4902, 0.8838], ["Be", 0.3413, 0.0174, 0.6769], ["P", 0.9913, 0.1589, 0.9503], ["P", 0.0035, 0.868, 0.8389], ["O", 0.9769, 0.9616, 0.8154], ["O", 0.1648, 0.8673, 0.9636], ["O", 0.3125, 0.6464, 0.7628], ["O", 0.1808, 0.3153, 0.663], ["O", 0.2938, 0.9209, 0.9122], ["O", 0.8761, 0.1658, 0.6643], ["O", 0.3812, 0.2176, 0.7632], ["O", 0.6335, 0.8317, 0.6642], ["Be", 0.1959, 0.5818, 0.6847], ["O", 0.3849, 0.0689, 0.813], ["O", 0.6488, 0.2237, 0.7826], ["Be", 0.4145, 0.121, 0.8472], ["O", 0.4999, 0.8624, 0.7159], ["Be", 0.5103, 0.3906, 0.8401], ["O", 0.8453, 0.498, 0.8084], ["O", 0.3432, 0.6871, 0.6651], ["O", 0.4508, 0.0114, 0.759], ["O", 0.1128, 0.5544, 0.8026], ["P", 0.4137, 0.9232, 0.8898], ["Be", 0.637, 0.1417, 0.7529], ["O", 0.751, 0.6049, 0.9083], ["O", 0.4762, 0.0732, 0.8751], ["Be", 0.0114, 0.1337, 0.8229], ["Be", 0.4618, 0.3558, 0.7398], ["Be", 0.8472, 0.7804, 0.9006], ["O", 0.8894, 0.8021, 0.7644], ["O", 0.8309, 0.8985, 0.7062], ["O", 0.163, 0.6805, 0.7097], ["O", 0.3738, 0.6678, 0.8186], ["O", 0.052, 0.4715, 0.6653], ["Be", 0.6999, 0.762, 0.6869], ["O", 0.6596, 0.5163, 0.8546], ["P", 0.7063, 0.3546, 0.7035], ["Be", 0.6168, 0.899, 0.741], ["O", 0.6757, 0.3285, 0.6681], ["Be", 0.5202, 0.4835, 0.6962], ["O", 0.859, 0.1648, 0.9637], ["O", 0.5579, 0.7194, 0.8569], ["O", 0.3098, 0.9805, 0.7134], ["Be", 0.5964, 0.7731, 0.8936], ["O", 0.0739, 0.7986, 0.821], ["Be", 0.2162, 0.9114, 0.8007], ["Be", 0.012, 0.7961, 0.9462], ["Be", 0.4242, 0.9432, 0.7269], ["O", 0.222, 0.4976, 0.7118], ["O", 0.4721, 0.4762, 0.9633], ["Be", 0.9182, 0.061, 0.6869], ["O", 0.4576, 0.9654, 0.9633], ["O", 0.1582, 0.9493, 0.769], ["O", 0.3626, 0.8118, 0.8645], ["Be", 0.8247, 0.5075, 0.9526], ["Be", 0.442, 0.5919, 0.9453], ["O", 0.7313, 0.2415, 0.8379], ["Be", 0.321, 0.3026, 0.6762], ["Be", 0.9841, 0.5718, 0.7898], ["O", 0.8623, 0.7714, 0.856], ["O", 0.0015, 0.9945, 0.6657], ["O", 0.7681, 0.8767, 0.8981], ["O", 0.4733, 0.9817, 0.6648], ["Be", 0.3777, 0.2514, 0.8933], ["O", 0.586, 0.6395, 0.7073], ["O", 0.9501, 0.0451, 0.7596], ["O", 0.8705, 0.6739, 0.9637], ["Be", 0.5333, 0.4995, 0.795], ["Be", 0.0889, 0.3334, 0.8639], ["Be", 0.4951, 0.3322, 0.9482], ["O", 0.6867, 0.6481, 0.8077], ["O", 0.5087, 0.5002, 0.7604], ["Be", 0.455, 0.9737, 0.797], ["Be", 0.5844, 0.5366, 0.9131], ["Be", 0.0119, 0.9564, 0.7788], ["O", 0.1819, 0.2996, 0.7543], ["O", 0.1796, 0.2223, 0.8095], ["Be", 0.1658, 0.8263, 0.7003], ["O", 0.9771, 0.147, 0.9166], ["P", 0.2663, 0.6649, 0.7947], ["Be", 0.728, 0.527, 0.8192], ["Be", 0.8371, 0.0798, 0.7758], ["O", 0.9944, 0.0248, 0.9643], ["O", 0.009, 0.6405, 0.7579], ["O", 0.7134, 0.0485, 0.7544], ["O", 0.567, 0.9552, 0.8184], ["Be", 0.0318, 0.3004, 0.6793], ["O", 0.2954, 0.8218, 0.7965], ["Be", 0.9918, 0.6143, 0.722], ["O", 0.7658, 0.1293, 0.8833], ["O", 0.8617, 0.4716, 0.7085], ["O", 0.7545, 0.3632, 0.8886], ["Be", 0.7151, 0.0963, 0.8209], ["O", 0.337, 0.1612, 0.6641], ["O", 0.9534, 0.4852, 0.9619], ["O", 0.3616, 0.3509, 0.711], ["O", 0.4728, 0.4533, 0.6625], ["O", 0.5139, 0.8897, 0.9105], ["O", 0.0104, 0.1983, 0.7081], ["O", 0.647, 0.861, 0.9629], ["Be", 0.2324, 0.6158, 0.7321], ["Be", 0.7295, 0.3349, 0.8075], ["O", 0.3712, 0.6738, 0.9614], ["Be", 0.2501, 0.2477, 0.7776], ["O", 0.1893, 0.8656, 0.6647], ["Be", 0.5646, 0.6376, 0.741], ["Be", 0.8386, 0.8909, 0.7414], ["Be", 0.1593, 0.9588, 0.9011], ["Be", 0.4898, 0.8383, 0.6794], ["Be", 0.2481, 0.3836, 0.7247], ["Be", 0.9377, 0.8457, 0.688], ["Be", 0.8367, 0.0426, 0.8957], ["Be", 0.0203, 0.7889, 0.7508], ["O", 0.6029, 0.4061, 0.7153], ["O", 0.663, 0.212, 0.7189], ["O", 0.0146, 0.795, 0.7134], ["O", 0.4279, 0.4643, 0.8228], ["O", 0.497, 0.3663, 0.9135], ["O", 0.3725, 0.1655, 0.9625], ["Be", 0.4953, 0.2181, 0.7899], ["O", 0.6643, 0.379, 0.9627], ["Be", 0.3161, 0.0471, 0.7501]]}, "definitions": "The barrier for holes is the channel's valence edge less the insulator's, and that for electrons is the insulator's conduction edge less the channel's. By our own rule, the glass's valence edge passes over one filled level for every 20 anions, which in oxides usually puts it 0.2 to 0.7 eV under the highest, and with nitrogen can put it further. Its conduction edge passes over up to as many empty levels that are spread over fewer than ten atoms.", "run_times": ["r²SCAN and HSE06 on the channel's crystal (8 atoms): 8 s on 16 vCPUs (Intel Xeon).", "melt, quench and vibrations of the glass with PET-MAD, 6 runs (139 atoms): 3,218 to 3,987 s each on 4 vCPUs (AMD EPYC).", "r²SCAN relaxation of the glass in the DFT code, 6 runs (139 atoms): 128 to 317 s each on 16 vCPUs (Intel Xeon).", "levels of the glass in the DFT code, once with HSE06 and twice with dielectric-dependent PBE0, 6 runs (139 atoms): 158 to 400 s each on 16 vCPUs (AMD EPYC, Intel Xeon).", "melt and quench of the insulator on the channel with PET-MAD, 10 runs (313 atoms): 1,181 to 5,265 s each on 16 vCPUs (AMD EPYC, Intel Xeon).", "r²SCAN relaxation of the stack in the DFT code, 10 runs (409 atoms): 209 to 501 s each on 16 vCPUs (Intel Xeon)."]}